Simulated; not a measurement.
{"formula": "Ho3GaS6", "space_group": "Cmc2_1", "property": "orbital make-up of the electronic states", "method": {"name": "r²SCAN, with Löwdin's projections of the states", "program": "our DFT code", "known_error": "In our tests on 61 crystals, our DFT code and VASP agreed within 0.05 eV on a centre and 1 point on a share nine times in ten, but another choice of orbitals often changes a share by 10 to 60% of itself, and typically moves a centre by 0.1 eV, or by 0.3 for an early metal's d and 0.7 for a metal's p."}, "notes": ["Our DFT code projects the states on free atoms' orbitals, made orthogonal by Löwdin's method, and our own script averages over energy, so counts and shares are approximate.", "A shell's centre is the mean energy of the middle 80% of its filled states, over all its element's atoms, and its marks are the means around their 10% and 90% points. Its count includes its share of the bonds, so a formally empty shell has one too.", "Energies are from the valence-band top, and states are counted down to −17 eV. A shell may have gaps between its marks, so its centre is a mean and needn't be a level. Weight in a distant band can pull a mark far out, and the centre too.", "The shares of the highest filled and the lowest empty state are means over any states that are degenerate with them. Those within 0.3 eV can differ, since a flatter band nearby can outweigh that state.", "The rest of the states lies in shells that aren't named, such as most elements' outer s, or in no orbital, as between the atoms. Most metals' empty p shells aren't projected on, so their neighbours' counts and shares take in part of that weight.", "The d shell of Ho is wide enough to take in part of the neighbours' states, so its weight in the filled states can be too high.", "The remaining notes are on the crystal's structure and ground state.", "Ho is calculated as trivalent, with its 4f electrons held in the core, so their moment and levels are left out. Its PAW file is pslibrary's, regenerated with an added f projector that was set by agreement with VASP.", "The gap in r²SCAN is usually too narrow, but the 4f levels that are left out, above all Pr's and Tb's, can really lie inside a wide gap, and make the real one narrower still."], "values": {"filled_shells": {"Ho 5d": {"electrons_per_atom": 1.8, "centre_eV": null, "lower_mark_eV": null, "upper_mark_eV": -0.9}, "Ga 4s": {"electrons_per_atom": 0.9, "centre_eV": -7.65, "lower_mark_eV": -13.0, "upper_mark_eV": -4.6}, "Ga 4p": {"electrons_per_atom": 1.7, "centre_eV": null, "lower_mark_eV": null, "upper_mark_eV": -1.8}, "S 3p": {"electrons_per_atom": 4.7, "centre_eV": -2.08, "lower_mark_eV": -4.0, "upper_mark_eV": -0.6}}, "shares_within_0.3_eV_of_the_valence_band_top_percent": {"S 3p": 90, "Ho 5d": 8, "the rest": 2}, "shares_within_0.3_eV_of_the_conduction_band_bottom_percent": {"Ho 5d": 65, "Ga 4s": 11, "S 3p": 10, "Ga 4p": 3, "the rest": 11}, "shares_of_the_highest_filled_state_percent": {"S 3p": 95, "Ho 5d": 3, "the rest": 2}, "shares_of_the_lowest_empty_state_percent": {"Ho 5d": 75, "S 3p": 6, "Ga 4s": 6, "Ga 4p": 3, "the rest": 10}}, "structure": {"cell": {"a": 10.622, "b": 13.193, "c": 6.415}, "sites": [["Ho", "4a", 0, 0.0978, 0], ["Ho", "8b", 0.1848, 0.4006, 0.0896], ["Ga", "4a", 0, 0.299, 0.626], ["S", "4a", 0, 0.2826, 0.275], ["S", "4a", 0, 0.4595, 0.7714], ["S", "8b", 0.1627, 0.0307, 0.2936], ["S", "8b", 0.1656, 0.2325, 0.8054]], "relaxed_in": "r²SCAN", "starting_structure": "a calculated one from the Materials Project"}, "ground_state": {"method": "r²SCAN", "program": "our DFT code", "energy_above_hull_meV_per_atom": 0, "magnetic_order_without_4f_moments": "none"}, "notes_on_the_results": {"notes": ["Part of Ho 5d lies far down, among the s bands, which pull its lower mark down to −11.7 eV, and can pull its centre too, which comes out at −3.43 eV, so neither is given as a value.", "Part of Ga 4p lies far down, among the s bands, which pull its lower mark down to −12.2 eV, and can pull its centre too, which comes out at −6.15 eV, so neither is given as a value."]}, "run_times": {"this_property": ["Our DFT code, r²SCAN single point with density of states (20 atoms, 36 k-points, 441-point k-mesh for the density of states): 71 s on 16 vCPUs (AMD EPYC)."]}}